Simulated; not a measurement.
{"formula": "AcTeCl", "space_group": "Pnma", "property": "relaxed structure and formation energy", "method": {"name": "r²SCAN+rVV10", "program": "our DFT code", "known_error": "On compounds with a large volume per atom in our tests, it missed measured formation enthalpies by 0.06 eV per atom and volumes by 1.7% on average."}, "notes": ["A learned potential took the relaxation's first steps, and DFT finished it. No distortion of lower symmetry was looked for, except any that an order of spins or orbitals brings, so the crystal may be unstable against one.", "The values with spin–orbit coupling rest on a further run, with no atom moved. All the others leave it out. In our tests on six compounds, our DFT code and VASP differed by 0.01 eV per atom on average in the coupling's effect on the formation energy.", "The hull is built from a list of measured and predicted phases of these elements, in the same method. Most of those were relaxed by a learned potential and then loosely by DFT, which in a few left the potential's cell as it was.", "The formation energy is relative to fcc Ac, trigonal Te and Cl₂ molecules.", "Actinium has no stable isotope, so this crystal is radioactive.", "The gap in r²SCAN+rVV10 is typically 20 to 30% too narrow, by our tests.", "With spin–orbit coupling a gap in r²SCAN+rVV10 is usually too narrow, so it needn't be nearer the real one than the gap without."], "caution": "Some of these results are doubtful; see the notes after them.", "values": {"formation_energy_eV_per_atom": -2.451, "energy_above_hull_meV_per_atom": 0, "cohesive_energy_eV_per_atom": 5.0, "band_gap_eV": 1.6, "gap_is_direct": true, "least_direct_gap_eV": 1.6, "density_g_per_cm3": 7.03, "volume_Å3_per_atom": 30.7, "magnetic_order": "none", "formation_energy_with_spin_orbit_eV_per_atom": -2.44, "band_gap_with_spin_orbit_eV": 1.39, "least_direct_gap_with_spin_orbit_eV": 1.39, "dimensions_of_bonding": 3, "is_polar": false, "nearest_neighbours_Å": {"Ac–Cl": 3.09, "Ac–Te": 3.4}, "neighbours": {"Ac": "4 Cl (2 at 3.09, 1 at 3.13 and 1 at 3.17 Å) and 5 Te (2 at 3.40, 1 at 3.42 and 2 at 3.44 Å)", "Te": "5 Ac (2 at 3.40, 1 at 3.42 and 2 at 3.44 Å)", "Cl": "4 Ac (2 at 3.09, 1 at 3.13 and 1 at 3.17 Å)"}, "lowest_mixture_of_other_formulas": [{"formula": "Ac2Te3", "space_group": "Pnma", "share_of_atoms": 0.556, "formation_energy_eV_per_atom": -1.921, "structure_is_by_analogy": true}, {"formula": "AcCl3", "space_group": "P6_3/m", "share_of_atoms": 0.444, "formation_energy_eV_per_atom": -2.962, "structure_is_from": "the Materials Project"}], "energy_above_that_mixture_meV_per_atom": -67}, "structure": {"cell": {"a": 8.169, "b": 4.676, "c": 9.643}, "sites": [["Ac", "4c", 0.2399, 0.25, 0.1294], ["Te", "4c", 0.4614, 0.25, 0.8285], ["Cl", "4c", 0.366, 0.25, 0.4401]], "relaxed_in": "r²SCAN+rVV10", "before_relaxation": {"source": "a guess, made by putting other elements into another crystal's structure, and relaxing or resizing it with learned potentials", "space_group": "Pnma", "cell": {"a": 8.334, "b": 4.729, "c": 9.484}, "sites": [["Ac", "4c", 0.2317, 0.25, 0.1318], ["Te", "4c", 0.4687, 0.25, 0.8301], ["Cl", "4c", 0.3622, 0.25, 0.4388]]}}, "notes_on_the_results": {"notes": ["Through its 5 Te and 4 Cl, Ac shares faces with 4 Ac, edges with 8 Ac, and corners with 4 Ac.", "Another structure of this formula, one built by analogy with a form of LaTeCl, in space group P4/nmm, lies 4 meV per atom above the crystal, which counts as a tie, and has nearly the same volume.", "The relaxed crystal is itself among the listed phases, one built by analogy with a form of LaTeCl.", "No moments survive from a start with parallel spins.", "The band gap is direct, at Γ."]}, "run_times": {"relaxation_and_ground_state": ["The learned potential PET-MAD, first guess at the structure, which DFT may not use (12 atoms): 13 s on 4 vCPUs (AMD EPYC).", "Our DFT code, r²SCAN+rVV10 single point, 3 runs (12 atoms): from 26 s (24 k-points) to 2.0 min (45 k-points, spin-polarised) on 4 vCPUs (Intel Xeon), summing to 3.2 min.", "Our DFT code, r²SCAN+rVV10 relaxation (12 atoms, 45 k-points, 8 steps): 97 s on 16 vCPUs (Intel Xeon).", "Our DFT code, r²SCAN+rVV10 single point with band energies (12 atoms, 45 k-points, bands at 54 k-points): 28 s on 16 vCPUs (Intel Xeon).", "Our DFT code, r²SCAN+rVV10 single point with band energies (12 atoms, 45 k-points, bands at 4 k-points): 42 s on 4 vCPUs (Intel Xeon).", "Our DFT code, r²SCAN+rVV10+SOC single point with band energies, 2 runs (12 atoms, 24 k-points): 74 s (bands at 12 k-points) and 10 min (with a search for the band edges over many further k-points) on 16 vCPUs (Intel Xeon).", "Together these used 3.8 vCPU-hours."]}}